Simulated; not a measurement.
{"formula": "YScPdPt", "space_group": "Amm2", "property": "Bader charges", "method": {"name": "r²SCAN, with Bader's analysis of the density", "program": "our DFT code", "known_error": "In our tests on over 100 crystals, our DFT code's and VASP's mean charges of an element differed by 0.01 e in the median, and by about 0.3 e at most, in perchlorates, where our DFT code's match a calculation with all the electrons."}, "notes": ["A Bader charge is not an oxidation state: in a salt it's usually smaller, and in an alloy it also counts how the atoms share the space.", "Our own script averages the atoms' charges, and gives any maximum of the density on a bond between two like atoms of a non-metal or metalloid to those atoms.", "Electrons between the atoms, as in an electride, count as an atom's unless the density has a maximum there.", "The values leave out spin–orbit coupling."], "structure": {"cell": {"a": 4.512, "b": 3.592, "c": 10.084}, "sites": [["Y", "2a", 0, 0, 0], ["Sc", "2b", 0.5, 0, 0.2751], ["Pd", "2a", 0, 0, 0.7286], ["Pt", "2b", 0.5, 0, 0.5558]], "relaxed_in": "r²SCAN", "starting_structure": "a calculated one from the Alexandria database"}, "values": {"mean_charges_e": {"Y": 1.7, "Sc": 1.62, "Pd": -1.44, "Pt": -1.88}, "mean_basin_volumes_Å3": {"Y": 14.8, "Sc": 11.8, "Pd": 26.1, "Pt": 29.1}}, "ground_state": {"method": "r²SCAN", "program": "our DFT code", "energy_above_hull_meV_per_atom": 47, "magnetic_order": "none"}, "run_times": {"this_property": ["Our DFT code, r²SCAN single point with Bader charges (4 atoms, 2,560 k-points): 52 s on 4 vCPUs (AMD EPYC)."]}}